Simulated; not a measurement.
{"material": "ZnO with Sr on 16.7% of the cation sites, stress-free", "series": ["ZnO with 8 X on cation sites, in a cell of 48 formula units, stress-free: the element X changes", "ZnO with n Sr on cation sites, in a cell of 48 formula units, stress-free: the number n changes"], "method": "Plane-wave PAW DFT in our DFT code, with static nuclei, in a neutral periodic cell of 48 formula units, Zn40Sr8O48. Structures were searched with the learned potential PET-MAD, which also proposed the steps, and relaxed on r²SCAN+rVV10's forces at the k-point (¼, ¼, ¼). Values in r²SCAN, PBEsol and LDA are each relaxed again in that functional, on its own lattice, and HSE06's are single points on the r²SCAN+rVV10 structures. Energies, gaps and charges are taken on four k-points that include Γ, after a search for lower electronic states, which also tries spin in the main method, and in the others if the gap is narrow. A gap is between the last filled and the first empty level there, a defect's included. The smooth cutoff is centred at 570 eV, or 510 eV in HSE06. The cell's size and c/a are free, and it keeps its hexagonal or cubic shape. The cations are in one fixed quasi-random arrangement. Coordinations are Hoppe's effective ones, with their weighted bond lengths. The layered structure is the wurtzite's own cell, relaxed with each column's mean buckling held at zero, so it needn't be a minimum. Rock salt and zinc blende have a quasi-random arrangement of their own. Two cells' levels are lined up by the mean electrostatic potential at their O atoms. There is no vibrational, surface or interface energy.", "known_errors": ["The checks against measurements give mean differences, for r²SCAN+rVV10 unless another method is named. Our marks were set beforehand. A value's is in brackets, and changes between compositions or stresses have to be within 50% of their size, with 80% going the right way.", "The lattice constant a, against AlScN and GaScN films: 0.8% off on 13 values (mark 1%); the changes are 31% off; 9 of 9 go the right way. This met our marks.", "The ratio c/a, against AlScN, AlBN, GaScN and ZnMgO films: 0.9% off on 20 values (mark 1.5%); the changes are 33% off; 12 of 12 go the right way. This met our marks.", "The HSE06 gap, against AlScN, AlBN, AlYN and ZnMgO films: 12% off on 13 values (mark 10%); the changes are 39% off; 7 of 8 go the right way. This missed our marks.", "The dopant's share past which rock salt is lower than wurtzite, against where it first appears in films: 33% off on 4 values (mark 25%). This missed our marks. It's 49% against 35 to 40% in AlScN, 37% against 58% in ZnMgO, and 19% against 30% in AlCrN.", "Other dopants weren't checked, nor the effects of vacancies or strain.", "VASP's r²SCAN+rVV10 differs by 1% on 7 energies (of 339 meV per formula unit on average).", "In undoped crystals, on 33 energies (of 350 meV per formula unit on average), the differences from the RPA are 3% for r²SCAN+rVV10, 5% for r²SCAN, 9% for PBEsol, 6% for LDA and 4% for HSE06.", "A doped cell's stress-free phases are searched twice, the second time harder. So a lower form may remain.", "Another quasi-random arrangement of the dopants changed 36 energies between phases by 5% on average, and 27 meV per formula unit at most."], "energy_over_the_wurtzite_phase_meV_per_formula_unit": {"layered hexagonal (held flat)": {"r²SCAN+rVV10": 128.6, "r²SCAN": 136.3, "PBEsol": 131.8, "LDA": 137.1, "HSE06": 148.1, "methods_agree_on_the_sign": "yes"}, "rock salt": {"r²SCAN+rVV10": 132.6, "r²SCAN": 171.9, "PBEsol": 173.0, "LDA": 164.8, "HSE06": 223.5, "methods_agree_on_the_sign": "yes"}, "zinc blende": {"r²SCAN+rVV10": 30.1, "r²SCAN": 31.0, "PBEsol": 27.7, "LDA": 27.3, "HSE06": 36.6, "methods_agree_on_the_sign": "yes"}}, "lowest_of_these": {"r²SCAN+rVV10": "wurtzite", "r²SCAN": "wurtzite", "PBEsol": "wurtzite", "LDA": "wurtzite", "HSE06": "wurtzite"}, "changes": {"from": "ZnO, stress-free", "the layered hexagonal (held flat) phase's energy over the wurtzite phase's, in meV per formula unit": {"r²SCAN+rVV10": 21.0, "r²SCAN": 17.5, "PBEsol": 10.1, "LDA": 12.7, "HSE06": 16.9, "methods_agree_on_the_sign": "yes"}, "the rock salt phase's energy over the wurtzite phase's, in meV per formula unit": {"r²SCAN+rVV10": -19.1, "r²SCAN": -34.0, "PBEsol": -51.2, "LDA": -51.9, "HSE06": -39.9, "methods_agree_on_the_sign": "yes"}, "the zinc blende phase's energy over the wurtzite phase's, in meV per formula unit": {"r²SCAN+rVV10": 12.7, "r²SCAN": 13.0, "PBEsol": 13.7, "LDA": 14.1, "HSE06": 13.7, "methods_agree_on_the_sign": "yes"}, "the wurtzite phase's gap, in eV": {"r²SCAN+rVV10": 0.36, "r²SCAN": 0.35, "PBEsol": 0.39, "LDA": 0.38, "HSE06": 0.28, "methods_agree_on_the_sign": "yes"}, "the wurtzite phase's last filled and first empty levels, in eV": {"HSE06": [-0.43, -0.15]}}, "phases": {"wurtzite": {"search": "PET-MAD relaxed 51 starts, of which 51 kept this phase, and r²SCAN+rVV10 refined 2.", "r²SCAN+rVV10": {"a_A": 3.343, "c_A": 5.294, "c_over_a": 1.584, "mean_u": 0.3849, "least_and_most_buckling_of_a_column_A": [0.17, 0.74], "volume_per_cation_site_A3": 25.61, "by_element": {"Zn": {"coordination": 4.0, "bond_A": 1.978, "bader_charge_e": 1.27}, "Sr": {"coordination": 4.1, "bond_A": 2.362, "bader_charge_e": 1.55}, "O": {"coordination": 3.6, "bond_A": 1.993, "bader_charge_e": -1.31}}}, "r²SCAN": {"a_A": 3.355, "c_A": 5.313}, "PBEsol": {"a_A": 3.346, "c_A": 5.307}, "LDA": {"a_A": 3.302, "c_A": 5.241}, "gap_eV": {"r²SCAN+rVV10": 1.57, "r²SCAN": 1.61, "PBEsol": 1.11, "LDA": 1.19, "HSE06": 2.85}}, "layered hexagonal (held flat)": {"r²SCAN+rVV10": {"a_A": 3.52, "c_A": 4.639, "c_over_a": 1.318, "mean_u": 0.5, "least_and_most_buckling_of_a_column_A": [0.0, 0.0], "volume_per_cation_site_A3": 24.9, "by_element": {"Zn": {"coordination": 4.0, "bond_A": 2.011, "bader_charge_e": 1.28}, "Sr": {"coordination": 4.9, "bond_A": 2.384, "bader_charge_e": 1.54}, "O": {"coordination": 3.7, "bond_A": 2.029, "bader_charge_e": -1.33}}}, "r²SCAN": {"a_A": 3.527, "c_A": 4.694}, "PBEsol": {"a_A": 3.521, "c_A": 4.683}, "LDA": {"a_A": 3.482, "c_A": 4.596}, "gap_eV": {"r²SCAN+rVV10": 1.65, "r²SCAN": 1.71, "PBEsol": 1.2, "LDA": 1.29, "HSE06": 2.83}, "last_filled_and_first_empty_levels'_shifts_from_the_wurtzite_phase_eV": {"HSE06": [0.05, 0.02]}}, "rock salt": {"search": "PET-MAD relaxed 67 starts, of which 67 kept this phase, and r²SCAN+rVV10 refined 5.", "r²SCAN+rVV10": {"a_A": 4.466, "volume_per_cation_site_A3": 22.27, "by_element": {"Zn": {"coordination": 4.8, "bond_A": 2.077, "bader_charge_e": 1.29}, "Sr": {"coordination": 6.1, "bond_A": 2.469, "bader_charge_e": 1.55}, "O": {"coordination": 4.4, "bond_A": 2.094, "bader_charge_e": -1.33}}}, "r²SCAN": {"a_A": 4.492}, "PBEsol": {"a_A": 4.482}, "LDA": {"a_A": 4.421}, "gap_eV": {"r²SCAN+rVV10": 1.79, "r²SCAN": 1.76, "PBEsol": 1.2, "LDA": 1.37, "HSE06": 2.91}, "last_filled_and_first_empty_levels'_shifts_from_the_wurtzite_phase_eV": {"HSE06": [0.11, 0.17]}}, "zinc blende": {"search": "PET-MAD relaxed 51 starts, of which 51 kept this phase, and r²SCAN+rVV10 refined 2.", "r²SCAN+rVV10": {"a_A": 4.675, "volume_per_cation_site_A3": 25.54, "by_element": {"Zn": {"coordination": 4.0, "bond_A": 1.977, "bader_charge_e": 1.26}, "Sr": {"coordination": 4.1, "bond_A": 2.363, "bader_charge_e": 1.54}, "O": {"coordination": 3.6, "bond_A": 1.992, "bader_charge_e": -1.31}}}, "r²SCAN": {"a_A": 4.692}, "PBEsol": {"a_A": 4.683}, "LDA": {"a_A": 4.622}, "gap_eV": {"r²SCAN+rVV10": 1.52, "r²SCAN": 1.56, "PBEsol": 1.06, "LDA": 1.14, "HSE06": 2.79}, "last_filled_and_first_empty_levels'_shifts_from_the_wurtzite_phase_eV": {"HSE06": [0.02, -0.04]}}}, "r²SCAN+rVV10_structure_of_the_wurtzite_phase": {"cell_A": [[10.028, 0.0, 0.0], [0.0, 11.58, 0.0], [0.0, 0.0, 10.587]], "fractional_positions": {"Zn": "0.0030 0.0018 0.9974; 0.1594 0.2450 0.9942; 0.9939 0.1619 0.2460; 0.1652 0.4071 0.2375; 0.9904 0.9993 0.4981; 0.1453 0.2528 0.4967; 0.9941 0.1664 0.7483; 0.1666 0.4025 0.7554; 0.0122 0.5062 0.9923; 0.1566 0.7577 0.0005; 0.0025 0.6798 0.2481; 0.1587 0.9319 0.2440; 0.9948 0.5044 0.5127; 0.1506 0.7591 0.4998; 0.9916 0.6667 0.7477; 0.1509 0.9221 0.7557; 0.3272 0.0007 0.0041; 0.4958 0.2530 0.0098; 0.3261 0.1821 0.2420; 0.5208 0.3987 0.2465; 0.5102 0.2434 0.4882; 0.3241 0.1558 0.7559; 0.3301 0.4895 0.0177; 0.4932 0.7532 0.9949; 0.4991 0.9317 0.2539; 0.5047 0.7532 0.5162; 0.4965 0.9211 0.7508; 0.8300 0.2564 0.9874; 0.6740 0.1594 0.2594; 0.6748 0.9914 0.5015; 0.8323 0.2477 0.5101; 0.6681 0.1561 0.7350; 0.8475 0.4194 0.7536; 0.6700 0.5027 0.0015; 0.8452 0.7507 0.9926; 0.8440 0.9202 0.2555; 0.6784 0.5026 0.5189; 0.8340 0.7472 0.5088; 0.6745 0.6735 0.7591; 0.8423 0.9132 0.7427", "Sr": "0.3312 0.0173 0.4931; 0.5224 0.3840 0.7575; 0.3186 0.6709 0.2415; 0.3291 0.4745 0.4744; 0.3189 0.6654 0.7496; 0.6716 0.0089 0.9953; 0.8627 0.4103 0.2570; 0.6668 0.6813 0.2508", "O": "0.9953 0.0062 0.1834; 0.1531 0.2459 0.1814; 0.9894 0.1626 0.4362; 0.1142 0.4034 0.4181; 0.9951 0.0075 0.6847; 0.1614 0.2402 0.6867; 0.9943 0.1665 0.9355; 0.1695 0.4102 0.9441; 0.0418 0.5262 0.1751; 0.1411 0.7783 0.1809; 0.9933 0.6629 0.4375; 0.1407 0.9144 0.4281; 0.0123 0.5006 0.6992; 0.1295 0.7690 0.6831; 0.0056 0.6665 0.9327; 0.1657 0.9208 0.9431; 0.3295 0.0135 0.2003; 0.5079 0.2338 0.1934; 0.3248 0.2168 0.4247; 0.5455 0.4018 0.4380; 0.3222 0.9914 0.7122; 0.4904 0.1975 0.6656; 0.3321 0.1690 0.9446; 0.4985 0.4198 0.9729; 0.3437 0.4662 0.2111; 0.4907 0.7850 0.1739; 0.3280 0.6849 0.4760; 0.5198 0.9072 0.4390; 0.3260 0.4708 0.6937; 0.5201 0.7604 0.7012; 0.3238 0.6590 0.9827; 0.4758 0.9122 0.9347; 0.6738 0.9966 0.2167; 0.8283 0.2242 0.1717; 0.6762 0.1575 0.4468; 0.8354 0.4132 0.4786; 0.6720 0.9921 0.6959; 0.8298 0.2520 0.6978; 0.6564 0.2037 0.9156; 0.8425 0.4237 0.9464; 0.6651 0.4903 0.1842; 0.8566 0.7675 0.1768; 0.6665 0.6643 0.4716; 0.8348 0.9079 0.4436; 0.6933 0.5131 0.7055; 0.8342 0.7510 0.6935; 0.6680 0.6718 0.9523; 0.8600 0.9077 0.9264"}}, "run_times": ["one phase's search with PET-MAD, and its r²SCAN+rVV10 relaxations in our DFT code, 6 runs (96 atoms): 127 to 611 s each on 8 vCPUs (Intel Xeon).", "one route's r²SCAN+rVV10 relaxations and elastic bands in our DFT code, with starts and steps from PET-MAD (96 atoms): 3,502 s on 8 vCPUs (Intel Xeon).", "r²SCAN+rVV10 single points in our DFT code, with a search for lower electronic states and Bader charges (96 atoms): 1,064 s on 8 vCPUs (Intel Xeon).", "the phases, bands and saddle relaxed again in r²SCAN, in our DFT code, with steps from PET-MAD (96 atoms): 1,170 s on 8 vCPUs (Intel Xeon).", "r²SCAN single points in our DFT code, with a search for lower electronic states (96 atoms): 271 s on 8 vCPUs (Intel Xeon).", "the phases, bands and saddle relaxed again in PBEsol, in our DFT code, with steps from PET-MAD (96 atoms): 992 s on 8 vCPUs (Intel Xeon).", "PBEsol single points in our DFT code, with a search for lower electronic states (96 atoms): 185 s on 8 vCPUs (Intel Xeon).", "the phases, bands and saddle relaxed again in LDA, in our DFT code, with steps from PET-MAD (96 atoms): 1,555 s on 8 vCPUs (Intel Xeon).", "LDA single points in our DFT code, with a search for lower electronic states (96 atoms): 239 s on 8 vCPUs (Intel Xeon).", "HSE06 single points in our DFT code, with a search for lower electronic states (96 atoms): 41 s on one H100."]}